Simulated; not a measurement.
{"formula": "YP5O14", "space_group": "C2/c", "property": "point defect", "of": {"defect": "interstitial Li"}, "method": {"name": "r²SCAN supercell at one k-point, searched from several starting structures in PBEsol, corrected for its size, and set against HSE06's band edges", "program": "VASP 6.6.1, with our DFT code for the band edges and the permittivity, and pydefect 0.10.1 for the correction"}, "notes": ["Charges from +1 to −1 were calculated, in a supercell of 80 atoms whose images lie 9.1 Å apart. There, at one mean-value k-point, away from Γ, VASP relaxed seven defect structures with PBEsol, and then, with r²SCAN, the best at each charge that the defect held. A relaxation stops, often at its first step in the second functional, once it is predicted to gain under 4 meV more in the first or 8 meV in the second, and that gain is counted. One that runs out of steps may have up to 50 meV left. The size correction (after Kumagai and Oba) uses a static permittivity of 5.6 to 6.1 by axis.", "Only its likeliest places were calculated, so a lower one may have been missed. Only the nearest neighbours are listed, so longer bonds may be left out. HSE06 often makes so wide a gap too narrow, by a few tenths of an eV or, in the widest, by over 2 eV, so levels may lie further from one edge or both than is given, and one just inside the true gap may be missed. The edges' error also passes into the formation energies of charged states, and of those with a shallow or localised carrier.", "The remaining notes are on the crystal's structure and ground state.", "The gap in r²SCAN is typically 20 to 30% too narrow, by our tests."], "caution": "Some of these results are doubtful; see the notes after them.", "values": {"host_band_gap_eV": 7.5, "stable_charges": [1], "further_charges_may_be_stable": true, "transition_levels": [], "formation_energy_with_fermi_level_at_valence_band_top_eV": {"+1": -2.84}, "formation_energy_with_fermi_level_in_mid_gap_eV": 0.9, "growth_for_these_energies": {"favours_the_defect": "most", "chemical_potentials_from_elements_at_0_K_eV": {"Li": -3.26}, "in_equilibrium_with": ["elemental P", "solid LiPO₃ from the Materials Project", "solid LiYP₄O₁₂ from the Materials Project"]}}, "structure": {"cell": {"a": 12.919, "b": 12.791, "c": 12.467, "beta": 91.43}, "sites": [["Y", "4e", 0, 0.0201, 0.25], ["Y", "4e", 0, 0.4684, 0.25], ["P", "8f", 0.0239, 0.3486, 0.5336], ["P", "8f", 0.146, 0.034, 0.9996], ["P", "8f", 0.1488, 0.1683, 0.6029], ["P", "8f", 0.1779, 0.2483, 0.2605], ["P", "8f", 0.1823, 0.3632, 0.8906], ["O", "8f", 0.0239, 0.3983, 0.4273], ["O", "8f", 0.0602, 0.4028, 0.6327], ["O", "8f", 0.0769, 0.0655, 0.087], ["O", "8f", 0.0855, 0.2393, 0.5223], ["O", "8f", 0.0899, 0.1287, 0.693], ["O", "8f", 0.0918, 0.3019, 0.9437], ["O", "8f", 0.113, 0.038, 0.8863], ["O", "8f", 0.1161, 0.1549, 0.2844], ["O", "8f", 0.1291, 0.3491, 0.2322], ["O", "8f", 0.1527, 0.4516, 0.8219], ["O", "8f", 0.1935, 0.0822, 0.5273], ["O", "8f", 0.2419, 0.2731, 0.8348], ["O", "8f", 0.2441, 0.2375, 0.636], ["O", "8f", 0.2496, 0.3966, 0.9916]], "relaxed_in": "r²SCAN", "starting_structure": "a calculated one from the Materials Project"}, "ground_state": {"method": "r²SCAN", "program": "our DFT code", "energy_above_hull_meV_per_atom": 0, "magnetic_order": "none"}, "notes_on_the_results": {"notes": ["Aligned by the mean electrostatic potential, HSE06's valence-band top lies 0.85 eV below r²SCAN's, and its conduction-band bottom 0.41 eV above r²SCAN's, whose gap is 6.24 eV with the supercell's settings. Unless it is said below, a deep level stays put while those edges move, so its depth changes by that edge's shift.", "At a charge of +1, it has 4 O at 2.00 to 2.38 Å. At a charge of −1, it has 3 O at 1.87 to 2.05 Å, and one O atom has moved 1.4 Å towards it.", "From its element at 0 K, whatever else that would form, it costs 3.26 eV less.", "At a charge of −1 the defect has more electrons than its kind usually holds. The extra electrons may be trapped on the host's atoms beside it, and no run shows whether they would be lower if trapped far away.", "A charge more negative than 0 would be unusual for this defect, and isn't counted. Whether a charge more negative than +1 is stable isn't known, since that turns on an energy that this method can't give.", "These numbers aren't settled, and are only for information. With the Fermi level at the valence-band top, the formation energy came out at 2.78 eV at a charge of 0 and 7.37 eV at −1. Counted from the valence-band top, the runs put the level (+1/−1) at 5.11 eV.", "O₂ is taken as no richer than at 1000 K and 1 bar, and all else is at 0 K. With the Fermi level less than 2.84 eV above the valence-band top its energy is below zero, so it would form until it had pushed the Fermi level back."], "on_the_method": {"known_error": "This sort of defect wasn't checked systematically, but donors' levels deeper than 0.1 eV were 0.4 eV from measured ones on average, and anion vacancies' 0.6 eV; formation energies were 0.5 eV off for Schottky and Frenkel pairs, nearly all in halides, and a like calculation of neutral oxygen vacancies was 0.8 eV off."}}, "run_times": {"this_property": ["Our DFT code, r²SCAN single point (80 atoms, 12 k-points): 15 s on 16 vCPUs (AMD EPYC).", "Our DFT code, HSE06 single point with band energies (80 atoms, 9 k-points, bands at 1 k-point): 5.8 min on 32 vCPUs (AMD EPYC).", "Our DFT code, r²SCAN single point with band energies (80 atoms, 30 k-points, bands at 4 k-points): 22 s on 16 vCPUs (AMD EPYC).", "Our DFT code, r²SCAN DFPT Γ-point phonons, permittivity and Born charges with their ground state (80 atoms, 12 k-points, further k-points of its own for the field's response): 7.9 min on 16 vCPUs (AMD EPYC).", "pydefect, finite-size charge corrections, 7 runs: 2 s each on 4 vCPUs (Intel Xeon), summing to 14 s.", "Its runs, timed or not, include those on the perfect crystal, and any on an element, but not those behind its hull of competing phases."]}}